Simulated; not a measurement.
{"formula": "C12H16AgClN4O6", "space_group": "P-42_1c", "property": "Bader charges", "method": {"name": "r²SCAN+rVV10, with Bader's analysis of the density", "program": "our DFT code", "known_error": "In our tests on over 100 crystals, our DFT code's and VASP's mean charges of an element differed by 0.01 e in the median, and by about 0.3 e at most, in perchlorates, where our DFT code's match a calculation with all the electrons."}, "notes": ["Sites are numbered by element in the order of the structure's list, and are given only where an element's atoms differ by 0.05 e or more.", "A Bader charge is not an oxidation state: in a salt it's usually smaller, and in an alloy it also counts how the atoms share the space.", "Our own script averages the atoms' charges, and gives any maximum of the density on a bond between two like atoms of a non-metal or metalloid to those atoms.", "The remaining notes are on the crystal's structure and ground state.", "r²SCAN+rVV10 puts Cu's and Ag's filled d levels too high, so such a compound's gap is typically 0.6 to 1.1 eV too narrow, and can close."], "values": {"mean_charges_e": {"Ag": 0.75, "C": 0.54, "O": -1.08, "N": -1.37, "H": 0.09, "Cl": 3.32}, "charges_of_unlike_sites_e": {"C1": 0.53, "C2": 1.0, "C3": 0.1, "O1": -1.13, "O2": -1.06, "H1": 0.04, "H2": 0.06, "H3": 0.14, "H4": 0.11}, "mean_basin_volumes_Å3": {"Ag": 19.7, "C": 8.6, "O": 16.9, "N": 20.0, "H": 6.1, "Cl": 5.6}}, "structure": {"cell": {"a": 8.8, "c": 10.937}, "sites": [["Ag", "2a", 0, 0, 0], ["C", "8e", 0.0848, 0.3993, 0.1251], ["C", "8e", 0.1578, 0.2474, 0.8], ["C", "8e", 0.1575, 0.2782, 0.2055], ["O", "4d", 0, 0.5, 0.1999], ["O", "8e", 0.0456, 0.8732, 0.4237], ["N", "8e", 0.1076, 0.1727, 0.8765], ["H", "8e", 0.0098, 0.3419, 0.0598], ["H", "8e", 0.0384, 0.3285, 0.5737], ["H", "8e", 0.0711, 0.2086, 0.2506], ["H", "8e", 0.2282, 0.2041, 0.1489], ["Cl", "2b", 0, 0, 0.5]], "relaxed_in": "r²SCAN+rVV10", "starting_structure": "a measured one from the Crystallography Open Database"}, "ground_state": {"method": "r²SCAN+rVV10", "program": "our DFT code", "energy_above_hull_meV_per_atom": 514, "magnetic_order": "none"}, "notes_on_the_results": {"notes": ["The basins leave out 4% of the cell, where the density is under 0.001 electrons per bohr³.", "The remaining notes are on the crystal's structure and ground state.", "Its volume ends 9% smaller than in the measured structure from which it began. The calculation leaves out thermal and zero-point expansion."]}, "run_times": {"this_property": ["Our DFT code, r²SCAN+rVV10 single point with Bader charges (80 atoms, 54 k-points): 45 s on 16 vCPUs (AMD EPYC)."]}}